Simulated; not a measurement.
{"material": "amorphous SiO₂/largely crystalline HfO₂ with an oxide layer of 75% Gd and 25% Ba", "family": "dipole layers between amorphous silica and largely crystalline hafnia", "design": {"dopant": "Ba", "codopant": "Gd", "share": 75}, "added_cations_1e14_per_cm2": {"Ba": 1.81, "Gd": 5.44}, "method": "Learned potentials made this structure. NEP89 quenched the two films, and PET-MAD relaxed them, and then, with every mass set to 25 u, melted the middle of the stack at 5000 K, held it at 3200 K for 4.5 ps, cooled it to 1400 K in 9 ps and then to 100 K, and relaxed it. r²SCAN in VASP at 420 eV (PAW, Γ point, dipole correction) then relaxed it for up to 12 steps, towards 0.12 eV/Å. Atoms tagged 0 stayed where the potentials put them, and those tagged 2 moved as one body. A threshold shift is the vacuum step of a blank, which is the same stack with a layer of HfO₂, less this stack's. The learned potential is poor for open 4f shells, so it melted Y in place of Gd, and only the DFT relaxation tells the two apart. There Gd is trivalent, with its 4f electrons held in the core, so their levels are left out of the gap. Our DFT code has no PAW file of Eu, Gd or Yb with 4f in the core, so VASP calculated these cells. The undoped ones are our DFT code's.", "check_against_measurements": "This method missed its check: for six elements, differences between mean shifts were 0.32 V off, where 0.25 was allowed and predicting no change gives 0.44. That supports a large change's direction, and not its size. The other quantities are unchecked. No measured shift was compared for Ba. Measured with Gd alone, in other stacks: about −0.35 V from a cap of unknown dose, though +0.11 V without the gate's silicon overlayer (Caraveo-Frescas et al., Applied Physics Letters, 2012).", "limits": "There is no silicon channel, gate metal or fixed charge, and the layer was put at the interface by hand. The potentials have no explicit long-range electrostatics. PET-MAD's energies favour large dipoles more than r²SCAN's do, so it probably exaggerates differences between layers. The slab's free faces can set its gap. The melt's height is fixed by an assumed volume for each oxide, which the added thickness mostly repeats.", "note": "This is one small glass. Its step scatters from glass to glass by 0.6 to 1.2 V, depending on the layer, so only the mean of many is a prediction. A state's shares are of its weight inside VASP's PAW spheres, and another division would give other shares.", "zero_of_the_shifts": "The blank only adds HfO₂ to HfO₂, which should shift nothing, yet its vacuum step lies 0.26 ± 0.05 V from that of the stack with no layer, for an unknown cause. So the zero of these shifts is unsure by about that much, and those from the blank were mostly more negative than the measured ones.", "threshold_shift_of_all_cells_V": {"mean": -0.857, "standard_error": 0.074, "cells": 128, "mean_from_the_stack_with_no_layer": -0.592}, "r2SCAN": {"vacuum_step_hafnia_less_silica_eV": -0.276, "slab_gap_eV": 3.913, "highest_filled_state_shares": {"O": 0.83, "Si": 0.0, "Hf": 0.06, "Gd": 0.11, "Ba": 0.0}, "lowest_empty_state_shares": {"O": 0.55, "Si": 0.32, "Hf": 0.06, "Gd": 0.06, "Ba": 0.01}, "threshold_shift_V": -1.12, "largest_force_left_eV_per_angstrom": 0.475, "dopants": {"Ba": {"effective_coordination_number": 4.94, "oxygen_bond_angstrom": 2.777, "share_of_its_oxygens_on_Si": 0.82, "share_of_its_oxygens_on_Hf": 0.09}, "Gd": {"effective_coordination_number": 5.37, "oxygen_bond_angstrom": 2.269, "share_of_its_oxygens_on_Si": 0.25, "share_of_its_oxygens_on_Hf": 0.71}}, "Si_O_Si_bridges": 45, "oxygens_on_one_Si": 6, "O_O_bonds": 0}, "structure_from_the_learned_potentials": {"cell_angstrom": [10.5, 10.5, 29.0], "elements": "O O Si O Si O O O O O Si Si O O O O O O O Si O O Si O O O O O Si O O O O Si O Si O Si O O Si O O O Si O O O Si O Si Si Si Si Si O O O O O O O O O Si Si Si Si O Si O Si O O O Hf O O O O O O O Hf Hf O O O O O Hf Hf O O O O O O Hf Hf O O Hf O Hf O O Hf Hf O Hf Hf O O Hf O Hf O O Hf O O O O O O Hf O Hf O O Hf O O O Hf O Hf Hf O O Hf Hf O O O O Gd Gd O O O O Gd Gd O Gd O Ba O Ba Gd O", "tags": "1110110010000111110001001100101010111010100110110100000000110000011111112122121211122221112122111121111112211221122212222121222211221112112221121111111111111111111", "positions_angstrom": [[2.023, 3.684, 11.713], [10.326, 4.754, 9.403], [1.158, 0.711, 8.953], [2.556, 7.418, 8.478], [9.531, 1.687, 12.193], [0.005, 2.601, 13.047], [2.048, 0.667, 7.651], [3.734, 3.728, 5.717], [1.34, 9.681, 9.591], [0.396, 8.59, 7.433], [4.088, 7.032, 8.128], [5.14, 9.681, 6.599], [4.251, 5.845, 7.04], [8.043, 1.656, 13.009], [4.882, 0.261, 11.226], [7.69, 4.159, 12.31], [0.232, 7.345, 9.745], [0.57, 5.874, 11.829], [7.866, 5.01, 7.328], [4.957, 4.532, 6.402], [5.914, 10.472, 7.8], [8.064, 0.033, 9.308], [1.022, 4.642, 8.291], [4.654, 8.32, 7.338], [4.087, 2.679, 10.554], [6.196, 8.848, 9.829], [7.579, 8.41, 7.629], [7.849, 2.363, 8.068], [7.041, 2.945, 13.237], [9.134, 9.117, 5.557], [9.933, 0.117, 12.234], [1.551, 3.405, 7.379], [7.075, 4.314, 9.703], [1.189, 8.236, 8.782], [5.613, 2.466, 12.652], [10.176, 6.002, 10.465], [4.331, 8.187, 11.5], [7.139, 3.821, 8.148], [3.265, 5.947, 11.924], [9.204, 5.132, 5.185], [1.935, 5.108, 12.439], [6.347, 9.361, 5.523], [3.873, 10.435, 5.926], [2.341, 4.493, 9.316], [5.552, 9.283, 11.258], [7.524, 7.031, 5.442], [5.973, 5.953, 11.579], [10.183, 1.132, 8.47], [2.306, 0.413, 6.067], [1.703, 1.835, 9.961], [7.704, 5.474, 5.78], [7.001, 9.549, 8.623], [0.225, 5.644, 5.573], [2.143, 3.384, 5.837], [7.676, 8.526, 6.004], [5.615, 3.677, 7.619], [6.231, 4.824, 5.373], [2.024, 1.841, 5.334], [4.642, 6.481, 9.529], [9.072, 2.109, 10.627], [0.423, 7.21, 5.117], [0.58, 5.734, 7.167], [1.295, 9.807, 5.402], [1.266, 4.502, 5.008], [0.193, 8.676, 5.842], [4.535, 6.596, 11.148], [7.293, 5.134, 11.07], [8.761, 1.484, 9.158], [8.618, 6.106, 10.915], [4.416, 1.705, 11.862], [6.488, 10.318, 18.146], [2.569, 3.182, 10.3], [9.235, 6.906, 22.157], [1.667, 4.835, 13.977], [7.485, 9.658, 23.93], [5.738, 8.369, 23.551], [4.014, 10.472, 20.192], [2.24, 4.386, 21.967], [2.673, 8.223, 18.498], [3.989, 1.976, 23.989], [9.001, 5.57, 18.209], [7.372, 3.163, 20.042], [5.435, 8.01, 18.558], [9.241, 3.127, 23.555], [0.487, 0.542, 22.456], [5.743, 4.377, 21.97], [0.491, 1.976, 23.984], [3.495, 2.74, 16.236], [0.458, 0.386, 20.29], [1.885, 2.785, 18.642], [9.236, 8.37, 23.549], [9.297, 9.472, 19.839], [3.982, 9.66, 23.925], [7.486, 7.218, 23.977], [0.802, 8.245, 16.581], [0.523, 8.344, 20.08], [4.054, 5.548, 20.331], [4.207, 5.674, 16.016], [7.487, 5.787, 22.451], [0.381, 1.629, 17.935], [7.548, 0.338, 20.358], [4.256, 0.143, 16.91], [5.897, 9.506, 19.874], [4.028, 3.011, 19.787], [2.104, 9.639, 19.84], [3.984, 7.22, 23.977], [3.987, 4.415, 23.922], [2.415, 4.355, 19.816], [3.732, 1.825, 17.951], [0.483, 9.661, 23.921], [3.985, 5.789, 22.451], [7.434, 6.918, 18.563], [7.404, 5.643, 20.312], [7.491, 1.974, 23.992], [3.988, 0.542, 22.463], [0.489, 4.416, 23.918], [4.047, 6.67, 17.646], [5.741, 9.628, 21.972], [2.238, 6.908, 22.153], [5.741, 3.124, 23.557], [2.24, 1.656, 22.168], [4.074, 8.223, 16.144], [5.737, 6.902, 22.16], [9.187, 8.064, 18.342], [2.234, 9.632, 21.967], [9.239, 4.381, 21.967], [2.24, 3.128, 23.553], [5.74, 1.653, 22.175], [5.834, 9.277, 16.574], [9.509, 2.836, 18.697], [9.238, 1.656, 22.171], [7.489, 0.539, 22.464], [0.492, 5.246, 20.223], [7.214, 7.702, 16.681], [1.994, 0.27, 18.058], [2.236, 8.372, 23.546], [2.41, 5.561, 18.214], [5.67, 4.19, 19.792], [0.486, 5.791, 22.445], [7.492, 4.414, 23.925], [9.231, 9.631, 21.97], [9.054, 4.4, 19.827], [2.476, 9.433, 16.497], [0.488, 7.22, 23.973], [6.965, 3.541, 14.71], [5.69, 2.666, 17.934], [7.281, 10.06, 15.42], [1.803, 2.35, 14.518], [8.219, 9.75, 13.438], [0.362, 2.158, 16.114], [3.172, 1.442, 12.828], [9.3, 8.112, 14.316], [1.921, 10.492, 14.935], [9.145, 8.933, 16.351], [7.604, 1.639, 18.546], [7.519, 8.299, 20.108], [0.631, 6.928, 18.426], [5.804, 5.409, 18.125], [1.859, 9.645, 12.572], [9.367, 0.161, 18.057], [9.58, 5.526, 14.297], [5.344, 3.991, 16.152], [6.59, 9.07, 12.408]]}, "structure_after_r2SCAN": {"cell_angstrom": [10.5, 10.5, 29.0], "elements": "O O Si O Si O O O O O Si Si O O O O O O O Si O O Si O O O O O Si O O O O Si O Si O Si O O Si O O O Si O O O Si O Si Si Si Si Si O O O O O O O O O Si Si Si Si O Si O Si O O O Hf O O O O O O O Hf Hf O O O O O Hf Hf O O O O O O Hf Hf O O Hf O Hf O O Hf Hf O Hf Hf O O Hf O Hf O O Hf O O O O O O Hf O Hf O O Hf O O O Hf O Hf Hf O O Hf Hf O O O O Gd Gd O O O O Gd Gd O Gd O Ba O Ba Gd O", "tags": "1110110010000111110001001100101010111010100110110100000000110000011111112122121211122221112122111121111112211221122212222121222211221112112221121111111111111111111", "positions_angstrom": [[2.234, 3.647, 11.775], [10.297, 4.76, 9.364], [1.155, 0.701, 8.958], [2.556, 7.418, 8.478], [9.617, 1.84, 12.046], [-0.094, 2.893, 12.93], [2.048, 0.667, 7.651], [3.734, 3.728, 5.717], [1.351, 9.676, 9.584], [0.396, 8.59, 7.433], [4.088, 7.032, 8.128], [5.14, 9.681, 6.599], [4.251, 5.845, 7.04], [8.069, 1.614, 12.714], [5.236, 0.319, 11.091], [7.696, 4.169, 12.186], [0.26, 7.339, 9.768], [0.559, 5.743, 11.793], [7.866, 5.01, 7.328], [4.957, 4.532, 6.402], [5.914, 10.472, 7.8], [8.047, 0.054, 9.326], [1.022, 4.642, 8.291], [4.654, 8.32, 7.338], [4.134, 2.606, 10.413], [6.29, 8.772, 9.833], [7.579, 8.41, 7.629], [7.849, 2.363, 8.068], [7.121, 2.897, 13.059], [9.134, 9.117, 5.557], [10.18, 0.325, 12.079], [1.551, 3.405, 7.379], [7.036, 4.366, 9.67], [1.189, 8.236, 8.782], [5.606, 2.513, 12.615], [10.167, 5.988, 10.449], [4.304, 8.262, 11.38], [7.139, 3.821, 8.148], [3.226, 6.042, 11.857], [9.204, 5.132, 5.185], [1.981, 5.111, 12.409], [6.347, 9.361, 5.523], [3.873, 10.435, 5.926], [2.312, 4.488, 9.35], [5.62, 9.256, 11.244], [7.524, 7.031, 5.442], [5.958, 6.002, 11.562], [10.178, 1.054, 8.41], [2.306, 0.413, 6.067], [1.652, 1.878, 9.933], [7.704, 5.474, 5.78], [7.001, 9.549, 8.623], [0.225, 5.644, 5.573], [2.143, 3.384, 5.837], [7.676, 8.526, 6.004], [5.615, 3.677, 7.619], [6.231, 4.824, 5.373], [2.024, 1.841, 5.334], [4.658, 6.473, 9.507], [9.156, 2.227, 10.487], [0.423, 7.21, 5.117], [0.58, 5.734, 7.167], [1.295, 9.807, 5.402], [1.266, 4.502, 5.008], [0.193, 8.676, 5.842], [4.528, 6.655, 11.116], [7.275, 5.203, 11.018], [8.783, 1.482, 9.107], [8.6, 6.166, 10.843], [4.518, 1.643, 11.722], [7.052, 10.298, 17.762], [2.611, 3.15, 10.289], [9.72, 6.974, 21.765], [1.793, 4.868, 13.961], [7.971, 9.726, 23.538], [6.223, 8.437, 23.159], [4.498, 10.572, 19.743], [2.725, 4.454, 21.575], [3.167, 8.242, 18.158], [4.475, 2.043, 23.597], [9.426, 5.563, 17.79], [7.837, 3.238, 19.635], [5.929, 8.045, 18.186], [9.727, 3.195, 23.163], [0.972, 0.61, 22.064], [6.229, 4.445, 21.578], [0.976, 2.044, 23.592], [3.796, 2.63, 16.021], [0.948, 0.431, 19.919], [2.359, 2.756, 18.408], [9.721, 8.438, 23.157], [9.753, 9.503, 19.47], [4.468, 9.728, 23.533], [7.972, 7.286, 23.585], [1.308, 8.242, 16.222], [0.989, 8.398, 19.687], [4.531, 5.609, 19.954], [4.61, 5.735, 15.656], [7.972, 5.854, 22.059], [0.858, 1.669, 17.68], [8.019, 0.4, 19.968], [4.735, 0.121, 16.671], [6.402, 9.56, 19.489], [4.49, 3.068, 19.508], [2.567, 9.656, 19.497], [4.47, 7.288, 23.585], [4.472, 4.483, 23.531], [2.881, 4.391, 19.47], [4.164, 1.758, 17.778], [0.968, 9.729, 23.529], [4.471, 5.857, 22.059], [7.894, 6.962, 18.184], [7.882, 5.713, 19.926], [7.977, 2.042, 23.6], [4.473, 0.61, 22.071], [0.974, 4.484, 23.526], [4.519, 6.69, 17.308], [6.226, 9.696, 21.58], [2.723, 6.976, 21.761], [6.227, 3.192, 23.165], [2.725, 1.724, 21.777], [4.561, 8.249, 15.813], [6.222, 6.97, 21.768], [9.634, 8.09, 17.982], [2.72, 9.7, 21.575], [9.725, 4.449, 21.575], [2.726, 3.196, 23.161], [6.226, 1.721, 21.784], [6.302, 9.289, 16.225], [10.026, 2.852, 18.473], [9.723, 1.724, 21.779], [7.974, 0.607, 22.072], [0.96, 5.307, 19.849], [7.719, 7.749, 16.286], [2.439, 0.271, 17.746], [2.722, 8.44, 23.154], [2.907, 5.558, 17.862], [6.131, 4.234, 19.442], [0.972, 5.859, 22.053], [7.977, 4.482, 23.533], [9.717, 9.699, 21.578], [9.519, 4.46, 19.465], [2.976, 9.445, 16.23], [0.973, 7.288, 23.581], [7.269, 3.45, 14.54], [6.063, 2.648, 17.657], [7.761, 10.157, 15.093], [2.136, 2.326, 14.324], [8.405, 9.696, 13.044], [0.639, 2.269, 15.88], [3.259, 1.236, 12.59], [9.812, 8.312, 13.881], [2.21, 10.533, 14.792], [9.675, 9.063, 15.975], [8.087, 1.708, 18.104], [7.99, 8.35, 19.739], [1.081, 6.924, 18.028], [6.239, 5.431, 17.75], [1.694, 9.289, 12.652], [9.887, 0.184, 17.726], [9.727, 5.019, 14.383], [5.592, 3.933, 15.885], [6.547, 8.9, 12.463]]}, "run_times": ["melt and quench of 2 cells with the learned potential PET-MAD, 64 runs (163 atoms): 2,073 to 5,103 s each on 4 vCPUs (AMD EPYC, Intel Xeon).", "r²SCAN relaxation in VASP, 128 runs (163 atoms): 1,079 to 4,768 s each on 16 vCPUs (AMD EPYC, Intel Xeon).", "HSE06 single point in VASP, 4 runs (163 atoms): 1,829 to 2,457 s each on 16 vCPUs (AMD EPYC, Intel Xeon)."]}